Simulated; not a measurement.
{"formula": "Ba2AuGeSi2", "space_group": "Fmmm", "property": "electric field gradients and quadrupole couplings", "method": {"name": "r²SCAN", "program": "dft", "known_error": "These runs use's own PAW data, which differ from the ground state's."}, "notes": ["The gradients are for atoms at rest. Vzz is the tensor's principal value of largest size. A coupling is the size of eQVzz/h, for the isotope's tabulated quadrupole moment Q (Stone, IAEA, INDC(NDS)-0833, 2021). A site's number counts its element's sites in the structure's order.", "Spin–orbit coupling is left out, which can move the gradients at and beside Au. In our tests it moved some heavy elements' by next to nothing, and Bi's in Bi₂Se₃ by over half."], "caution": "Some of these results are doubtful; see the notes after them.", "structure": {"cell": {"a": 8.598, "b": 10.033, "c": 14.893}, "sites": [["Ba", "8f", 0.25, 0.25, 0.25], ["Ba", "8h", 0, 0.2451, 0], ["Au", "8i", 0, 0, 0.3399], ["Ge", "8i", 0, 0, 0.1626], ["Si", "16n", 0.2478, 0, 0.08]], "relaxed_in": "r²SCAN", "starting_structure": "a calculated one from the Open Quantum Materials Database"}, "values": {"sites": {"Ba1": {"Vzz_1e21_V_per_m2": -6.41, "asymmetry": 0.78, "isotope": "137Ba", "quadrupole_coupling_size_MHz": 36.6, "highest_NQR_line_MHz": 20.0}, "Ba2": {"Vzz_1e21_V_per_m2": -5.08, "asymmetry": 0.42, "isotope": "137Ba", "quadrupole_coupling_size_MHz": 29.0, "highest_NQR_line_MHz": 14.9}, "Au": {"Vzz_1e21_V_per_m2": 41.9, "asymmetry": 0.4, "Vzz_axis": "along b", "isotope": "197Au", "quadrupole_coupling_size_MHz": 554, "highest_NQR_line_MHz": 284}, "Ge": {"Vzz_1e21_V_per_m2": -4.91, "asymmetry": 0.91, "isotope": "73Ge", "quadrupole_coupling_size_MHz": 23.3, "highest_NQR_line_MHz": 3.6}, "Si": {"Vzz_1e21_V_per_m2": 2.18, "asymmetry": 0.28}}}, "ground_state": {"method": "r²SCAN", "program": "dft", "energy_above_hull_meV_per_atom": 0, "magnetic_order": "none"}, "notes_on_the_results": {"notes": ["By Löwdin's projections in the DFT code, Au's d orbitals hold 9.60 electrons, and dxy + dx²−y² − (dxz + dyz)/2 − dz² is −0.05, with z along the axis of Vzz. These counts move charge from anions to cations, so they compare only between sites with like neighbours, and to about 0.03 electron. A positive imbalance makes Vzz more positive, but uneven p orbitals, which aren't counted, often outweigh it.", "The gradient at Au is less sure than the known error says. Those of linear gold(I) were 11 to 38% too small, and those of square-planar gold(III) up to 1.9 mm/s off, most of all where the measured one is near zero.", "At Ba1, Ba2, Ge and Si, a coarser mesh of k-points may change the gradient by up to a quarter, or by 0.04 × 10²¹ V/m² where it is small.", "Where the asymmetry is near 1, Vzz's sign and axis say little."]}, "run_times": {"this_property": ["r²SCAN single point with electric field gradients (12 atoms, 600 k-points): 44 s on 4 vCPUs (Intel Xeon).", "r²SCAN single point with electric field gradients on a coarser k-mesh as a check (12 atoms, 288 k-points): 39 s on 4 vCPUs (Intel Xeon).", "r²SCAN single point (12 atoms, 288 k-points): 8 s on 16 vCPUs (AMD EPYC).", "Together these used 7.7 vCPU-minutes."]}}